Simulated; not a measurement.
{"formula": "Ni14GaP", "space_group": "P4/mmm", "property": "relaxed structure and formation energy", "method": {"name": "r²SCAN", "program": "dft", "known_error": "On magnetic metals in our tests, it missed measured formation enthalpies by 0.08 eV per atom and volumes by 2% on average. Its competing phases and elements may have used any of our builds. Put on one zero, their energies agreed within 0.13 meV per atom in nine of ten, but about one magnetic run in fifty ended in another state."}, "notes": ["A learned potential took the relaxation's first steps, and DFT finished it. No distortion of lower symmetry was looked for, except any that an order of spins or orbitals brings, so the crystal may be unstable against one.", "The hull is built from a list of measured and predicted phases of these elements, in the same method. Most of those were relaxed by a learned potential and then loosely by DFT, which in a few left the potential's cell as it was.", "In our tests the cohesive energies of 22 transition metals missed by 0.4 eV per atom on average, and a compound carries its elements' errors in proportion.", "The states at the Fermi level are averaged over about 0.1 eV.", "A label such as Ni1 counts that element's sites, in the structure's order.", "Our list of phases has no other structure of this formula, so none was compared.", "r²SCAN can give a metal moments that are too large, or that the real one lacks, and can choose the wrong order."], "structure": {"cell": {"a": 4.958, "c": 6.914}, "sites": [["Ni", "1a", 0, 0, 0], ["Ni", "1c", 0.5, 0.5, 0], ["Ni", "2e", 0, 0.5, 0.5], ["Ni", "2f", 0, 0.5, 0], ["Ni", "8r", 0.2536, 0.2536, 0.2497], ["Ga", "1b", 0, 0, 0.5], ["P", "1d", 0.5, 0.5, 0.5]], "relaxed_in": "r²SCAN", "before_relaxation": {"source": "a calculated one from the Alexandria database", "space_group": "P4/mmm", "cell": {"a": 5.03, "c": 6.934}, "sites": [["Ni", "1a", 0, 0, 0], ["Ni", "1c", 0.5, 0.5, 0], ["Ni", "2e", 0, 0.5, 0.5], ["Ni", "2f", 0, 0.5, 0], ["Ni", "8r", 0.2542, 0.2542, 0.2512], ["Ga", "1b", 0, 0, 0.5], ["P", "1d", 0.5, 0.5, 0.5]]}}, "values": {"formation_energy_eV_per_atom": -0.109, "energy_above_hull_meV_per_atom": 87, "cohesive_energy_eV_per_atom": 4.57, "band_gap_eV": 0.0, "states_at_fermi_level_per_eV_per_atom": 1.19, "unenhanced_sommerfeld_coefficient_mJ_per_K2_per_mol_of_atoms": 2.8, "density_g_per_cm3": 9.01, "volume_Å3_per_atom": 10.62, "magnetic_order": "ferromagnetic", "kind_of_order_is_decided_in_this_method": true, "net_moment_μB_per_formula_unit": 7.95, "dimensions_of_bonding": 3, "is_polar": false, "nearest_neighbours_Å": {"Ni–Ni": 2.44, "Ni–P": 2.45, "Ni–Ga": 2.48}, "neighbours": {"Ni1, Ni2 and Ni4": "12 Ni at 2.44 to 2.48 Å [cuboctahedron]", "Ni3": "8 Ni at 2.46 Å, 2 Ga at 2.48 Å and 2 P at 2.48 Å", "Ni5": "10 Ni at 2.44 to 2.51 Å, 1 P at 2.45 Å and 1 Ga at 2.48 Å", "Ga": "12 Ni at 2.48 Å [cuboctahedron]", "P": "12 Ni (8 at 2.45 and 4 at 2.48 Å) [PNi₁₂ cuboctahedron]"}, "lowest_mixture_of_other_formulas": [{"formula": "Ni", "share_of_atoms": 0.562}, {"formula": "Ni5GaP", "space_group": "P4/mmm", "share_of_atoms": 0.438, "formation_energy_eV_per_atom": -0.449, "structure_is_by_analogy": true}], "energy_above_that_mixture_meV_per_atom": 87}, "notes_on_the_results": {"notes": ["The formation energy is relative to ferromagnetic fcc Ni, α-Ga and black P (measured enthalpies usually start from red P or else from white P, which lies higher)."]}, "run_times": {"relaxation_and_ground_state": ["The learned potential PET-OMat, first guess at the structure, which DFT may not use (16 atoms): 15 s on 4 vCPUs (Intel Xeon).", "r²SCAN single point, 14 runs (16 atoms): from 19 s (245 k-points, light settings) to 63 s (245 k-points, spin-polarised, light settings) on 4 vCPUs (Intel Xeon), summing to 12 min.", "r²SCAN single point, 2 runs (16 atoms, 1,280 k-points): 26 s and 53 s (spin-polarised) on 16 vCPUs (Intel Xeon).", "r²SCAN relaxation, 2 runs (16 atoms, 216 k-points): 14 s (7 steps) and 22 s (spin-polarised, 5 steps) on 16 vCPUs (Intel Xeon).", "r²SCAN single point with band energies (16 atoms, 1,280 k-points, bands at 144 k-points, spin-polarised): 70 s on 16 vCPUs (Intel Xeon).", "Together these used 97 vCPU-minutes."]}}